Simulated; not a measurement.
{"formula": "CuSCN", "space_group": "Pbca", "property": "relaxed structure and ground state", "method": {"name": "PBEsol", "program": "VASP 6.6.1", "in_general": "The crystal is relaxed with density functional theory in VASP, a plane-wave PAW code, using PBEsol, a GGA functional, with spin. DFT starts from a learned potential's guess (PET-MAD or PET-OMat) where that lies near the starting structure, and from the starting structure too where the guess goes far. A few collinear magnetic orders are tried wherever a moment survives, and the relaxation keeps the starting symmetry unless such an order lowers it. All this is at 0 K, for perfectly ordered crystals, without zero-point energy, spin–orbit coupling, a Hubbard U or long-range dispersion forces. VASP gives the energies, forces and stresses, and our own optimiser moves the atoms and the cell, with the stress corrected for the finite cutoff."}, "values": {"volume_Å3_per_atom": 15.78, "density_g_per_cm3": 3.2, "formation_energy_eV_per_atom": 0.177, "band_gap_eV": 2.25, "least_direct_gap_eV": 2.33, "magnetic_order": "none"}, "structure": {"cell": {"a": 6.519, "b": 10.922, "c": 7.092}, "sites": [["Cu", "8c", 0.1424, 0.1863, 0.1531], ["C", "8c", 0.1385, 0.5756, 0.7943], ["N", "8c", 0.1205, 0.0233, 0.2318], ["S", "8c", 0.1695, 0.716, 0.881]], "relaxed_in": "PBEsol", "starting_structure": "a calculated one from the Materials Project", "before_relaxation": {"space_group": "Pbca", "cell": {"a": 6.659, "b": 11.005, "c": 7.223}, "sites": [["Cu", "8c", 0.1363, 0.1841, 0.1561], ["C", "8c", 0.1397, 0.5782, 0.7954], ["N", "8c", 0.118, 0.0194, 0.2319], ["S", "8c", 0.1738, 0.7165, 0.8825]]}}, "notes_on_the_results": {"notes": ["Relaxed CuSCN: space group Pbca, 32 atoms in the primitive cell, 15.78 Å³ per atom, 3.20 g/cm³", "Neighbours: Cu has 1 N at 1.87 Å and 3 S (1 at 2.29 and 2 at 2.31 Å) [CuNS₃ tetrahedron, angles 104 to 115°]. C has 1 N at 1.17 Å and 1 S at 1.66 Å (N–C–S 179°). N has 1 C at 1.17 Å and 1 Cu at 1.87 Å (C–N–Cu 169°). S has 1 C at 1.66 Å and 3 Cu (1 at 2.29 and 2 at 2.31 Å). The shortest Cu–Cu distance is 3.54 Å.", "Formation energy: 0.177 eV per atom, from fcc Cu (space group Fm-3m), graphite (space group P6_3/mmc), N₂ molecules and orthorhombic S₈ (space group Fddd).", "Magnetism: no moments survive from a start with parallel spins.", "Band gap (PBEsol): 2.25 eV, indirect, from Γ to a point near k = (0, 0.5, 0.41). The least direct gap is 2.33 eV, at Γ. Here k is in the reciprocal axes of the conventional cell."]}, "run_times": {"this_calculation": ["The learned potential PET-MAD, first guess at the structure, which DFT may not use (32 atoms): 11 s on 4 vCPUs (Intel Xeon).", "VASP, PBEsol single point, 2 runs (32 atoms): 2.2 min (36 k-points) and 6.3 min (12 k-points, spin-polarised, light settings) on 32 vCPUs (AMD EPYC).", "The learned potential PET-OMat, finite-difference Hessian to precondition DFT's relaxation (32 atoms): 9 s on 4 vCPUs (Intel Xeon).", "VASP, PBEsol relaxation (32 atoms, 12 k-points, 6 steps): 6.2 min on 32 vCPUs (AMD EPYC).", "VASP, PBEsol single point with band energies (32 atoms, 24 k-points, bands at 75 k-points): 6.9 min on 32 vCPUs (AMD EPYC).", "Together these used 12 vCPU-hours."]}}